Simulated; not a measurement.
{"formula": "HfGe2", "space_group": "P6_222", "property": "optical response and colour of a metal", "method": {"name": "r²SCAN", "program": "dft", "known_error": "In our tests on 21 metals, its reflectance near 633 nm missed the measured one by 4 percentage points in the median, but by 19 to 28 in copper, TiN and AuAl₂, and in an earlier test by 38 in VN."}, "notes": ["The spectrum is that of independent particles, without local fields or spin–orbit coupling. The free electrons' damping isn't calculated, but taken as 0.1 eV. The transitions between bands are smeared by 0.1 eV, and their lifetimes, which would smooth peaks and dips, are left out.", "A reflectance is a flat surface's at normal incidence, and the colour is that of its mirror reflection in daylight. They and ε are means over polarisations. The film is free-standing and has that mean ε, and the sunlight is AM1.5G. The sphere is far smaller than the wavelength, and a value for a range is a mean over photon energy. The dip is the lowest clear local minimum from 390 to 750 nm, and its place is only rough.", "The lowest plasmon is taken as the first energy at which ε₁ rises through zero with an ε₂ under 2, or under 5 if that zero is sharp. The strongest peak of energy loss can lie far higher. Over 8 eV ε₁ often grazes zero, so the plasmon can be many eV wide, and another zero could have counted. Its energy hasn't been tested against measurement."], "values": {"unscreened_plasma_energy_of_free_electrons_eV": 5.27, "least_unscreened_plasma_energy_over_polarisations_eV": 5.02, "polarisation_of_plasmon_and_onset": "none, as they are those of the mean ε", "lowest_plasmon_eV": 18.56, "interband_onset_eV": null, "reflectance_percent": {"450 nm": 62, "550 nm": 60, "633 nm": 61, "650 nm": 60}, "permittivity_at_633_nm": {"ε1": 1.6, "ε2": 32}, "dip_in_reflectance": {"wavelength_nm": 720, "reflectance_percent": 58}, "interband_ε2": {"0.5 eV": 58, "0.75 eV": 29, "1 eV": 32, "1.25 eV": 33, "1.5 eV": 32, "2 eV": 31, "3 eV": 17, "5 eV": 13}, "colour_CIELAB": {"L*": 82, "a*": 2, "b*": -1, "C*": 2}, "sunlight_absorbed_by_an_opaque_piece_percent": 38, "daylight_through_a_10_nm_film_percent": 15, "width_of_hyperbolic_range_eV": 0.0, "absorption_of_a_small_sphere_in_water_um2_per_um3": {"400 to 700 nm": 11, "700 to 1350 nm": 4.3}, "mean_interband_ε2_from_800_to_2500_nm": 33}, "structure": {"cell": {"a": 5.103, "c": 7.015}, "sites": [["Hf", "3c", 0.5, 0, 0], ["Ge", "6i", 0.1644, 0.3288, 0]], "relaxed_in": "r²SCAN", "starting_structure": "a calculated one from the Alexandria database"}, "ground_state": {"method": "r²SCAN", "program": "dft", "energy_above_hull_meV_per_atom": 64, "magnetic_order": "none"}, "notes_on_the_results": {"notes": ["The free electrons' plasma energy is 5.27 eV (5.4 across c and 5.0 along c). The mean ε₁ first rises through zero at 1.08 eV, but with an ε₂ of 36 that is too damped to count as a plasmon. The lowest zero that is sharp, or has little loss, is the plasmon at 18.56 eV.", "The mean ε₂ of the transitions between bands is already over 1 at 0.3 eV, the lowest energy that is looked at, so no onset is given. A clear window, in which it stays under 1 just above the plasmon, is looked for only where the plasmon lies under 5 eV.", "At 633 nm, by axis, ε is −4.0 + 33i across c and 13 + 30i along c. Depending on the polarisation, it reflects 63% across c and 56% along c, a contrast of 8 points by the unrounded values.", "The absorption of a small sphere of it in water has no strong, clear peak between 0.5 and 5 eV, but rises to 39 μm² per μm³ by 5 eV. The sphere's plasmon needs ε₁ near −3.5 and a small ε₂.", "From 4.09 eV to 4.85 eV, ε₁ is negative for one polarisation and positive for another, and that is the widest of several such stretches. But to count as hyperbolic it has to be larger in size than ε₂ in both, and no such range is 0.05 eV wide. Within that stretch it comes nearest at 4.33 eV, where ε is 2.0 + 11i across c and −2.8 + 17i along c.", "The remaining notes are on the crystal's structure and ground state.", "The crystal lies 64 meV per atom above another structure of this formula, a measured one (COD 2310673) in space group Cmcm."]}, "run_times": {"this_property": ["r²SCAN single point with independent-particle optics (9 atoms, 486 k-points, 62 empty bands, k·p interpolation between the k-points): 36 min on 4 vCPUs (AMD EPYC)."]}}